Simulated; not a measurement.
{"formula": "Ag2AuPSe4", "space_group": "I-4", "property": "electric field gradients and quadrupole couplings", "method": {"name": "r²SCAN+rVV10", "program": "dft", "known_error": "These runs use's own PAW data, which differ from the ground state's."}, "notes": ["The gradients are for atoms at rest. Vzz is the tensor's principal value of largest size. A coupling is the size of eQVzz/h, for the isotope's tabulated quadrupole moment Q (Stone, IAEA, INDC(NDS)-0833, 2021). A site's number counts its element's sites in the structure's order.", "Spin–orbit coupling is left out, which can move the gradients at and beside Au. In our tests it moved some heavy elements' by next to nothing, and Bi's in Bi₂Se₃ by over half.", "The remaining notes are on the crystal's structure and ground state.", "r²SCAN+rVV10 puts Cu's and Ag's filled d levels too high, so such a compound's gap is typically 0.6 to 1.1 eV too narrow, and can close."], "structure": {"cell": {"a": 5.935, "c": 11.111}, "sites": [["Ag", "2a", 0, 0, 0], ["Ag", "2c", 0, 0.5, 0.25], ["Au", "2b", 0, 0, 0.5], ["P", "2d", 0, 0.5, 0.75], ["Se", "8g", 0.2172, 0.2775, 0.6348]], "relaxed_in": "r²SCAN+rVV10", "starting_structure": "a calculated one from the Alexandria database"}, "values": {"sites": {"Ag1": {"Vzz_1e21_V_per_m2": -1.95, "asymmetry": 0.0}, "Ag2": {"Vzz_1e21_V_per_m2": 10.9, "asymmetry": 0.0}, "Au": {"Vzz_1e21_V_per_m2": -3.93, "asymmetry": 0.0, "Vzz_axis": "along c", "isotope": "197Au", "quadrupole_coupling_size_MHz": 52.0, "highest_NQR_line_MHz": 26.0}, "P": {"Vzz_1e21_V_per_m2": 0.167, "asymmetry": 0.0}, "Se": {"Vzz_1e21_V_per_m2": 41.9, "asymmetry": 0.19}}}, "ground_state": {"method": "r²SCAN+rVV10", "program": "dft", "energy_above_hull_meV_per_atom": 106, "magnetic_order": "none"}, "notes_on_the_results": {"notes": ["By Löwdin's projections in the DFT code, Au's d orbitals hold 9.77 electrons, and dxy + dx²−y² − (dxz + dyz)/2 − dz² is −0.01, with z along the axis of Vzz. These counts move charge from anions to cations, so they compare only between sites with like neighbours, and to about 0.03 electron. A positive imbalance makes Vzz more positive, but uneven p orbitals, which aren't counted, often outweigh it.", "The gradient at Au is less sure than the known error says. Those of linear gold(I) were 11 to 38% too small, and those of square-planar gold(III) up to 1.9 mm/s off, most of all where the measured one is near zero."]}, "run_times": {"this_property": ["r²SCAN+rVV10 single point with electric field gradients (8 atoms, 200 k-points): 36 s on 4 vCPUs (Intel Xeon).", "r²SCAN+rVV10 single point (8 atoms, 200 k-points): 34 s on 4 vCPUs (AMD EPYC).", "Together these used 4.7 vCPU-minutes."]}}